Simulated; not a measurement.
{"formula": "LiTbSe2", "space_group": "R-3m", "property": "surface energy and band edges", "of": {"face": "(1 0 -1 7)", "termination": "half a plane of Li, with Se at 0.54 Å beneath it as cut"}, "method": {"name": "r²SCAN on a slab, with HSE06 for the band edges that are marked so", "program": "our DFT code", "known_error": "In our tests on ten faces, ionisation energies were on average 0.4 eV off in HSE06 and 0.8 in r²SCAN, and up to 1.1 and 1.7 too low (MgO), and seven faces' affinities 0.3 and 0.4 eV off on average, and up to 0.9 and 1.2; the surface energy is untested."}, "notes": ["The cut leaves half of one plane on each side, and a face that ends in a whole plane can have very different values.", "The cut breaks 11.7 Li–Se (2.85 Å) and 4.7 Tb–Se (2.87 Å) bonds per nm², for the two new faces together.", "The band edges leave out the 4f levels of Tb, which may really lie in the gap and set the ionisation energy or the affinity.", "The slab is bare and stoichiometric. A learned potential (PET-OMat) chose its cut and starting positions, from which r²SCAN relaxed it, with its middle held. A reconstruction may have been missed.", "The remaining notes are on the crystal's structure and ground state.", "Tb is calculated as trivalent, with its 4f electrons held in the core, so their moment and levels are left out. Its PAW file is pslibrary's, regenerated with an added f projector that was set by agreement with VASP.", "The gap in r²SCAN is typically 20 to 30% too narrow, by our tests."], "caution": "The crystal's structure or ground state is in some doubt; see the notes after the results.", "values": {"surface_energy_J_per_m2": 0.43, "ionisation_energy_eV": 5.22, "electron_affinity_eV": 3.31, "ionisation_energy_hse06_eV": 5.47, "electron_affinity_hse06_eV": 3.17, "gap_at_face_eV": 1.91, "tensile_surface_stress_averaged_over_directions_N_per_m": 0.3, "outer_atoms_move_out_from_slab_middle_A": {"Li": -0.44}}, "structure": {"cell": {"a": 4.074, "c": 19.484}, "sites": [["Li", "3a", 0, 0, 0], ["Tb", "3b", 0, 0, 0.5], ["Se", "6c", 0, 0, 0.2507]], "relaxed_in": "r²SCAN", "starting_structure": "a calculated one from the Materials Project", "slab": {"atoms": 80, "thickness_A": 21.9, "surface_cell": {"a": 8.15, "b": 10.68, "gamma": 101.0}}}, "ground_state": {"method": "r²SCAN", "program": "our DFT code", "energy_above_hull_meV_per_atom": 0, "magnetic_order_without_4f_moments": "none"}, "notes_on_the_results": {"notes": ["The remaining notes are on the crystal's structure and ground state.", "Learned potentials relaxed some other structures of this formula and put them higher, and DFT didn't calculate them, so one may still be lower."]}, "run_times": {"this_property": ["The learned potential PET-OMat, first guess at the structure, which DFT may not use (4 atoms): 6 s on 4 vCPUs (AMD EPYC).", "The learned potential PET-OMat, screening and relaxations of candidate slabs, 3 runs (at most 128 atoms): from 19 s (1 face) to 3.2 min (13 faces) on 16 vCPUs (AMD EPYC), summing to 4.1 min.", "Our DFT code, r²SCAN relaxation in a fixed cell, 2 runs (cell with vacuum): 22 s (16 atoms, 12 k-points, 5 steps) and 29 s (20 atoms, 8 k-points, 4 steps) on 4 vCPUs.", "Our DFT code, r²SCAN relaxation in a fixed cell (56 atoms, 4 k-points, cell with vacuum, 5 steps): 48 s on 16 vCPUs (Intel Xeon).", "Our DFT code, r²SCAN single point, 6 runs: from 6 s (4 atoms, 135 k-points) to 97 s (56 atoms, 6 k-points, cell with vacuum) on 4 vCPUs, summing to 2.6 min.", "Our DFT code, r²SCAN relaxation in a fixed cell, 3 runs (cell with vacuum): from 15 s (24 atoms, 12 k-points, 4 steps) to 56 s (80 atoms, 4 k-points, 4 steps) on 16 vCPUs (Intel Xeon), summing to 92 s.", "Our DFT code, r²SCAN single point, 4 runs (cell with vacuum): from 19 s (16 atoms, 6 k-points) to 67 s (28 atoms, 15 k-points) on 4 vCPUs (Intel Xeon), summing to 2.5 min.", "Our DFT code, r²SCAN single point, 2 runs (cell with vacuum): 38 s (56 atoms, 4 k-points) and 89 s (80 atoms, 6 k-points) on 16 vCPUs (Intel Xeon).", "Our DFT code, r²SCAN single point with band energies, 3 runs (cell with vacuum): from 30 s (24 atoms, 15 k-points, bands at 26 k-points) to 3.4 min (80 atoms, 6 k-points, bands at 17 k-points) on 16 vCPUs (Intel Xeon), summing to 5.1 min.", "Our DFT code, r²SCAN single point with band energies (4 atoms, 108 k-points, bands at 1 k-point): 7 s on 4 vCPUs (Intel Xeon).", "Our DFT code, HSE06 single point with band energies (4 atoms, 108 k-points, bands at 1 k-point): 11 s on 16 vCPUs (AMD EPYC).", "Our DFT code, HSE06 single point, 2 runs (6 k-points, cell with vacuum): 96 s (16 atoms) and 3.5 min (20 atoms) on 16 vCPUs (Intel Xeon).", "Our DFT code, HSE06 single point (56 atoms, 4 k-points, cell with vacuum): 4.1 h on 32 vCPUs (Intel Xeon).", "Together these used 136 vCPU-hours.", "These runs were for 3 cuts of its faces together."]}}